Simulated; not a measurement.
{"formula": "LiTlUSe3", "space_group": "Cmcm", "property": "orbital make-up of the electronic states", "method": {"name": "r²SCAN+rVV10, with Löwdin's projections of the states", "program": "our DFT code", "known_error": "In our tests on 61 crystals, our DFT code and VASP agreed within 0.05 eV on a centre and 1 point on a share nine times in ten, but another choice of orbitals often changes a share by 10 to 60% of itself, and typically moves a centre by 0.1 eV, or by 0.3 for an early metal's d and 0.7 for a metal's p."}, "notes": ["Our DFT code projects the states on free atoms' orbitals, made orthogonal by Löwdin's method, and our own script averages over energy, so counts and shares are approximate.", "A shell's centre is the mean energy of the middle 80% of its filled states, over all its element's atoms, and its marks are the means around their 10% and 90% points. Its count includes its share of the bonds, so a formally empty shell has one too.", "Energies are from the valence-band top, and states are counted down to −12 eV, or −17 for Tl 6s, Tl 6p, U 6d and Se 4p. A shell may have gaps between its marks, so its centre is a mean and needn't be a level. Weight in a distant band can pull a mark far out, and the centre too.", "In reality the 5f states of U are much changed by spin–orbit coupling and by correlation, which are left out, so their figures are only a rough guide.", "The shares of the highest filled and the lowest empty state are means over any states that are degenerate with them. Those within 0.3 eV can differ, since a flatter band nearby can outweigh that state.", "The rest of the states lies in shells that aren't named, such as most elements' outer s, or in no orbital, as between the atoms. Most metals' empty p shells aren't projected on, so their neighbours' counts and shares take in part of that weight.", "The d shell of U is wide enough to take in part of the neighbours' states, so its weight in the filled states can be too high.", "These states are calculated without spin–orbit coupling, which would split Se 4p and Tl 6p.", "The remaining notes are on the crystal's structure and ground state.", "A partly filled 5f shell has several states in r²SCAN, and a calculation can end in one that is up to 0.1 eV per atom above the lowest, with another gap and another ranking of the magnetic orders.", "The ground state's moments on uranium are the spins alone, without the orbital moments that spin–orbit coupling brings. The real moments on uranium, and their order, may be quite different, or they may vanish.", "r²SCAN puts the filled 5f levels of uranium too high and the empty ones too low, so the real gap may be much wider than r²SCAN's.", "With spin–orbit coupling a gap in r²SCAN+rVV10 is usually too narrow, so it needn't be nearer the real one than the gap without.", "r²SCAN+rVV10 can choose the wrong magnetic order, or give one to a crystal that really has none."], "caution": "The crystal's structure or ground state is in some doubt; see the notes after the results.", "values": {"filled_shells": {"Tl 6s": {"electrons_per_atom": 1.9, "centre_eV": -4.72, "lower_mark_eV": -5.8, "upper_mark_eV": -1.5}, "Tl 6p": {"electrons_per_atom": 0.9, "centre_eV": null, "lower_mark_eV": null, "upper_mark_eV": -1.8}, "U 6d": {"electrons_per_atom": 2.4, "centre_eV": null, "lower_mark_eV": null, "upper_mark_eV": -1.8}, "U 5f": {"electrons_per_atom": 2.9, "centre_eV": -0.68, "lower_mark_eV": -2.1, "upper_mark_eV": -0.1}, "Se 4p": {"electrons_per_atom": 4.5, "centre_eV": -2.36, "lower_mark_eV": -3.8, "upper_mark_eV": -1.3}}, "shares_within_0.3_eV_of_the_valence_band_top_percent": {"U 5f": 87, "Se 4p": 10, "U 6d": 1, "Tl 6p": 1, "the rest": 1}, "shares_within_0.3_eV_of_the_conduction_band_bottom_percent": {"U 5f": 83, "Se 4p": 10, "U 6d": 3, "Tl 6p": 2, "the rest": 2}, "shares_of_the_highest_filled_state_percent": {"U 5f": 76, "Se 4p": 20, "Tl 6s": 2, "Tl 6p": 1, "the rest": 1}, "shares_of_the_lowest_empty_state_percent": {"U 5f": 87, "Se 4p": 4, "U 6d": 4, "Tl 6p": 3, "the rest": 2}}, "structure": {"cell": {"a": 4.239, "b": 13.754, "c": 10.988}, "sites": [["Li", "4c", 0, 0.456, 0.25], ["Tl", "4c", 0, 0.7378, 0.25], ["U", "4a", 0, 0, 0], ["Se", "4c", 0, 0.0585, 0.25], ["Se", "8f", 0, 0.3684, 0.0494]], "relaxed_in": "r²SCAN+rVV10", "starting_structure": "a calculated one from the Open Quantum Materials Database"}, "ground_state": {"method": "r²SCAN+rVV10", "program": "our DFT code", "energy_above_hull_meV_per_atom": 16, "magnetic_order": "antiferromagnetic"}, "notes_on_the_results": {"notes": ["Part of Tl 6p lies far down, among the s bands, which pull its lower mark down to −12.4 eV, and can pull its centre too, which comes out at −4.13 eV, so neither is given as a value.", "Part of U 6d lies far down, among the s bands, which pull its lower mark down to −12.5 eV, and can pull its centre too, which comes out at −4.10 eV, so neither is given as a value.", "The remaining notes are on the crystal's structure and ground state.", "In its magnetic order, a distortion shifts atoms by up to 0.02 Å, which is averaged out in the structure that is given.", "The ground state's band edges weren't searched for again with spin–orbit coupling, so its gap with that may be too wide."]}, "run_times": {"this_property": ["Our DFT code, r²SCAN+rVV10 single point with density of states (24 atoms, 60 k-points, 280-point k-mesh for the density of states, spin-polarised): 11 min on 16 vCPUs (Intel Xeon)."]}}